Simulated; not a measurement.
{"formula": "MnCo3", "space_group": "I4/mmm", "property": "plasma frequency and Fermi velocity", "method": {"name": "r²SCAN", "program": "The DFT code and BoltzTraP2 26.3.1", "known_error": "In our tests on 28 metals, its plasma frequencies missed the measured ones by 13% in the median and were mostly too high, most of all in the magnets Fe and FeSn, at 1.7 and 2.6 times the measured."}, "notes": ["BoltzTraP2 interpolated the bands from 1237 irreducible k-points. The sums over the Fermi surface are at 300 K, without spin–orbit coupling. The plasma frequency is Drude's, unscreened. All electrons are taken to have one mean free path λ, which isn't calculated. Correlations that make electrons heavier are left out.", "These are the figures of the magnetic order that is given, and can change much with that order.", "The remaining notes are on the crystal's structure and ground state.", "r²SCAN puts the magnetic metals Cr, Fe and Co too low in energy beside many of their compounds, so one that has been made can seem unstable, most of all where that element is among its competing phases.", "r²SCAN can give a metal moments that are too large, or that the real one lacks, and can choose the wrong order."], "caution": "The crystal's structure or ground state is in some doubt; see the notes after the results.", "structure": {"cell": {"a": 4.019, "c": 11.407}, "sites": [["Mn", "4e", 0, 0, 0.1256], ["Co", "4c", 0, 0.5, 0], ["Co", "4d", 0, 0.5, 0.25], ["Co", "4e", 0, 0, 0.3763]], "relaxed_in": "r²SCAN", "starting_structure": "a calculated one from the Alexandria database"}, "values": {"plasma_frequency_eV": 5.05, "rms_fermi_velocity_1e5_m_per_s": 3.8, "resistivity_times_mean_free_path_1e-16_ohm_m2": 10.4, "lowest_plasma_frequency_eV": 4.75, "highest_plasma_frequency_eV": 5.2, "resistivity_times_mean_free_path_along_best_axis_1e-16_ohm_m2": 9.43, "resistivity_times_mean_free_path_along_worst_axis_1e-16_ohm_m2": 13.3, "spin_polarisation_of_current_percent": 64}, "ground_state": {"method": "r²SCAN", "program": "dft", "energy_above_hull_meV_per_atom": 7, "magnetic_order": "ferromagnetic"}, "notes_on_the_results": {"notes": ["The plasma frequency is 5.20 eV in the ab plane and 4.75 along c, with a root mean square of 5.05.", "The resistivity times λ is 9.43 × 10⁻¹⁶ Ω m² in the ab plane and 13.3 along c, with a harmonic mean of 10.4.", "The mean plasma frequency is 4.58 eV for the majority spin and 2.13 eV for the minority spin, which add in squares. In these sums the two spins have 0.13 and 0.64 states per eV and atom, with root-mean-square velocities of 8.32 and 1.77 × 10⁵ m/s. With one relaxation time, the current's spin polarisation is 64%, in favour of the majority spin.", "The remaining notes are on the crystal's structure and ground state.", "The crystal's relaxation moved far from the starting structure."]}, "run_times": {"this_property": ["r²SCAN single point with band energies, 10 runs (8 atoms, 864 k-points, spin-polarised): from 12 s (bands at 87 k-points) to 23 s (bands at 413 k-points) on 16 vCPUs (AMD EPYC), summing to 3.1 min.", "BoltzTraP2, band interpolation and Boltzmann transport, 4 runs (8 atoms, 15 bands): from 23 s (187 irreducible k-points) to 43 s (1,237 irreducible k-points) on 4 vCPUs (AMD EPYC), summing to 2.1 min.", "Together these used 58 vCPU-minutes."]}}